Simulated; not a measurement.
{"formula": "Mg3B7O13Cl", "space_group": "F-43c", "property": "band gap under pressure", "method": {"name": "r²SCAN, from cells of slightly less and more volume with the shape and atoms relaxed, at 0 K", "program": "dft", "known_error": "In our tests of r²SCAN on nine mostly stiff crystals without moments, the gap's dE/d ln V was on average 1.0 eV from the measured one and its dE/dP 7 meV per GPa, though a soft crystal's error per GPa can be many times that."}, "notes": ["The remaining notes are on the crystal's structure and ground state.", "A real form can lie above another if it is made at high pressure or temperature. DFT can also misrank two forms, as r²SCAN puts rutile above anatase, and hcp Co above bcc.", "The gap in r²SCAN is typically 20 to 30% too narrow, by our tests."], "caution": "Some of these results are doubtful; see the notes after them.", "structure": {"cell": {"a": 12.051}, "sites": [["Mg", "24c", 0, 0.25, 0.25], ["B", "24d", 0.25, 0, 0], ["B", "32e", 0.0804, 0.0804, 0.0804], ["O", "8a", 0, 0, 0], ["O", "96h", 0.0199, 0.098, 0.1808], ["Cl", "8b", 0.25, 0.25, 0.25]], "relaxed_in": "r²SCAN", "starting_structure": "a measured one from the Crystallography Open Database"}, "values": {"gap_slope_with_pressure_meV_per_GPa": 53.5, "gap_slope_with_log_volume_eV": -8.47, "least_direct_gap_slope_with_log_volume_eV": -8.4, "hydrostatic_bulk_modulus_GPa": 158}, "ground_state": {"method": "r²SCAN", "program": "dft", "energy_above_hull_meV_per_atom": 8, "band_gap_eV": 6.91, "magnetic_order": "none"}, "notes_on_the_results": {"notes": ["With 2% less and more volume (steps of 0.02 in ln V), and the shape and atoms relaxed, the pressure changes by +3.29 and −3.04 GPa, which is a bulk modulus of 158 GPa.", "The r²SCAN gap changes by +170 meV when squeezed and by −169 meV when stretched, so dE/d ln V is −8.47 eV and dE/dP is 53.5 meV per GPa.", "The least direct gap changes by +168 meV when squeezed and by −168 meV when stretched, so its dE/d ln V is −8.40 eV and its dE/dP is 53.1 meV per GPa.", "Its elastic constants didn't settle whether the structure is mechanically stable, and these results are for it with its symmetry kept.", "The remaining notes are on the crystal's structure and ground state.", "The crystal lies 8 meV per atom above another structure of this formula, one from the Materials Project in space group Pca2_1."]}, "run_times": {"this_property": ["r²SCAN relaxation in a fixed cell, 3 runs (48 atoms, 5×5×5 k-mesh): from 29 s (1 step) to 41 s (4 steps) on 16 vCPUs, summing to 1.7 min.", "r²SCAN single point with band energies, 3 runs (48 atoms, 3×3×3 k-mesh): from 8 s (bands at 10 k-points) to 11 s (bands at 9 k-points) on 16 vCPUs (AMD EPYC), summing to 28 s.", "Together these used 35 vCPU-minutes."]}}